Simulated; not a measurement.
{"step": "SiH3N(CH3)2* → SiH2N(CH3)2* + H*", "face": "CsCl-type RuSi(110)", "about": "Part of a network of reactions for the thermal atomic layer deposition of RuSi on itself. The slab was cut from the crystal at rev-vdW-DF2's lattice (a = 2.931 Å), and is 6.3 Å thick, with its lowest 50% of atoms held and Ru and Si outermost. In rev-vdW-DF2 it had the lowest surface energy of 8 endings of 5 low-index faces that aren't polar, each in its smallest cell, at chemical potentials midway between those of the film's equilibria with its two neighbouring solids. In rev-vdW-DF2's tests of this slab with Cl, CO and an adatom, a finer k-mesh than the energies' moved an energy of adsorption by up to 0.03 eV (1.5%), a wider cell (where the site was the same) by 0.02 eV (1.1%), and more held layers by 0.04 eV (2.2%), where the percentages are of those energies' mean size. The film is taken to be this form of the crystal, though it may grow in another, or be amorphous.", "method": "Plane-wave PAW DFT in our DFT code. rev-vdW-DF2 made the structures and vibrations, from starts that learned potentials proposed, and r²SCAN+rVV10, optB88-vdW and RPBE are single points on those structures. optB88-vdW is close kin to rev-vdW-DF2, so their agreement shows little, and RPBE has no dispersion, so it binds large fragments too weakly. A star marks what is adsorbed. Each fragment is alone in its cell on a clean face, where a film that grows is crowded and rough. Energies are electronic, with no zero-point energy unless they say so. The slab is Ru32Si32, with its lowest 32 atoms held, in a cell of 0.97 nm² by 22.5 Å, with a dipole correction. Its k-mesh is 2×2 shifted for structures and 3×3 for energies, which are extrapolated from a Gaussian smearing of 0.2 eV. Each energy had a search for lower electronic states. rev-vdW-DF2's also tested for a magnet, and the other methods have spin only where it found one. Wavenumbers are with the slab held still, so by the reduced mass the stretch of a bond to one of its atoms is too low, by up to about half where that atom is much the lighter. Reactants and products are each at their lowest found, and apart, from runs that aren't among those timed here. For a metal complex that any cycle doses, a whole silane, H2, O2, O3 and N2O, that is only among the forms in which it lands from the gas. Free molecules and solids were relaxed in rev-vdW-DF2 too, in cells and meshes of their own, and each method has one cutoff for them and the slab. Atoms count as bonded within 1.22 times the sum of their covalent radii plus 0.1 Å, and hollows of different stacking aren't told apart.", "search": "The learned potential PET-MAD began 18 scans and 40 guesses with the bonds half made, and refined the lowest, which it also tried at 24 other places. Another learned potential climbed from 32 copies of the lowest tops. DFT tried 2 of the lowest paths, and a lower one may exist. Moves between sites and conformers are taken to be faster than the step. One calculator jumped between all these structures, which is the likely cause of any warning on its trajectory's energy.", "known_errors": ["Against 15 barriers of small molecules on Ru, Rh, Ir and NiAl, derived from measurements (three are those of functionals that match molecular beams, one of them RPBE), the mean absolute error was 0.41 eV (46% of the mean size) in rev-vdW-DF2, 0.50 (55%) in r²SCAN+rVV10, 0.35 (39%) in optB88-vdW and 0.16 (18%) in RPBE. On average rev-vdW-DF2 put the 7 from the gas 0.56 eV (77%) too low, the 5 splittings on the surface 0.29 eV (31%) too low and the 3 recombinations 0.28 eV (22%) too high. In rev-vdW-DF2, 29 differences between them of over 0.2 eV (0.87 on average) were 58% off, and 86% had the right sign. So rev-vdW-DF2 missed our pass mark (0.2 eV and 25%, with differences under 50% off and 85% right in sign). RPBE met it. Trends between faces are barely tested. No measured case had a halogen, a precursor or a large ligand, or was on Mo or a silicide.", "A random 162 steps were searched again on PET-MAD alone, about three times as hard and from another seed. In rev-vdW-DF2 its top was over 0.1 eV lower (about 14% of a typical barrier) in 24, and that much higher in 11. Only 10 of the lower ones were converged saddles that lead to the products, and those were at most 0.5 eV lower.", "As a test of the program alone, VASP made r²SCAN+rVV10 single points on the same structures for 1099 steps of smaller fragments without spin. Its barriers differed from our DFT code's by a mean 0.004 eV (0.6% of their mean size), and by at most 0.03."], "outcome": "The top is a saddle that was converged on DFT's forces, with a negative curvature along its mode. DFT relaxations from its two sides gave the structures before and after it. Those could stop at 0.05 eV/Å, so either may be a shelf and no true minimum.", "top_above_the_reactants_eV": {"rev-vdW-DF2": 0.13, "r²SCAN+rVV10": 0.17, "optB88-vdW": 0.11, "RPBE": 0.16, "range": "0.06 eV, 42% of their mean size (0.06 eV without RPBE)"}, "top_above_the_free_molecule_eV": {"rev-vdW-DF2": -1.97, "r²SCAN+rVV10": -2.15, "optB88-vdW": -1.83, "RPBE": -0.73, "range": "1.42 eV, 85% of their mean size (0.32 eV without RPBE)", "signs": "agree"}, "reaction_energy_eV": {"rev-vdW-DF2": -0.07, "r²SCAN+rVV10": -0.03, "optB88-vdW": -0.1, "RPBE": -0.06, "range": "0.07 eV, of values near zero (0.07 eV without RPBE)", "signs": "too near zero to tell"}, "rates": {"about": "By transition-state theory, at kT/h over the highest in free energy of the top and the two sides, with no tunnelling, diffusion or count of equivalent paths. Where two fragments meet, a constant is per site, and is to be multiplied by both coverages. The adsorbate's atoms vibrate harmonically on a rigid slab, with imaginary modes and those under 50 cm⁻¹ raised to that, which understates the entropy of what is loosely bound.", "°C": [200, 300, 400], "forward": {"rev-vdW-DF2_zero_point_change_to_the_top_eV": -0.07, "rev-vdW-DF2_prefactor_over_the_top_at_300_°C_per_s": "6.4e+12", "log10_rate_constant_per_s": {"rev-vdW-DF2": [12.0, 12.2, 12.3], "r²SCAN+rVV10": [11.6, 11.9, 12.1], "optB88-vdW": [12.3, 12.4, 12.5], "RPBE": [11.8, 12.0, 12.2], "range": [0.7, 0.5, 0.4], "range_without_RPBE": [0.7, 0.5, 0.4]}}, "backward": {"rev-vdW-DF2_zero_point_change_to_the_top_eV": -0.04, "rev-vdW-DF2_prefactor_over_the_top_at_300_°C_per_s": "3.8e+12", "log10_rate_constant_per_s": {"rev-vdW-DF2": [10.8, 11.1, 11.4], "r²SCAN+rVV10": [10.8, 11.1, 11.4], "optB88-vdW": [10.7, 11.0, 11.3], "RPBE": [10.6, 11.0, 11.2], "range": [0.2, 0.1, 0.2], "range_without_RPBE": [0.1, 0.1, 0.1]}}, "from_the_gas": {"about": "Of an ideal gas that is trapped at every collision, and then either leaves or takes this step, on 15 sites a nm².", "collisions_per_site_and_s_at_10_Pa": [9300.0, 8500.0, 7800.0], "log10_chance_per_collision": {"rev-vdW-DF2": [0.0, 0.0, 0.0], "r²SCAN+rVV10": [0.0, 0.0, 0.0], "optB88-vdW": [0.0, 0.0, 0.0], "RPBE": [0.0, -0.1, -0.5], "range": [0.0, 0.1, 0.5], "range_without_RPBE": [0.0, 0.0, 0.0]}}}, "in_rev-vdW-DF2": {"apart": {"SiH3N(CH3)2*": "N to 1 Si; Si to 2 Ru and 1 Si; H to 1 Ru (×2)", "SiH2N(CH3)2*": "N to 1 Si; Si to 2 Ru and 1 Si; H to 1 Ru", "H*": "H to 1 Ru"}, "along_the_path": {"before": {"eV_against_the_top_on_the_structures_mesh": -0.15, "parting_Si10–H12_Å": 1.81, "bonded": "N to 1 Si; Si to 2 Ru and 1 Si; H to 1 Ru (×2)"}, "top": {"eV_against_the_top_on_the_structures_mesh": 0.0, "parting_Si10–H12_Å": 2.74, "bonded": "N to 1 Si; Si to 2 Ru and 1 Si; H to 1 Ru (×2)"}, "after": {"eV_against_the_top_on_the_structures_mesh": 0.0, "parting_Si10–H12_Å": 2.81, "bonded": "N to 1 Si; Si to 2 Ru and 1 Si; H to 1 Ru (×2)"}}, "at_the_top": {"bonds_to_the_slab_Å": {"N5–Si(s)": [2.02], "Si10–Ru(s)": [2.33, 2.45], "Si10–Si(s)": [2.61], "H12–Ru(s)": [1.73], "H13–Ru(s)": [1.73]}, "own_bonds_Å": {"C1–N5": 1.48, "N5–C6": 1.48, "N5–Si10": 1.87, "Si10–H11": 1.5, "Si10–H13": 1.73}, "bader_charge_e": -0.16, "bader_charges_e": {"C1": 0.28, "N5": -1.5, "C6": 0.29, "Si10": 1.89}, "work_function_eV": {"clean": 5.14, "with_it": 3.94}, "d_band_centre_of_the_bonded_atoms_when_clean_eV": -1.33, "largest_move_of_a_slab_atom_Å": 0.61, "wavenumbers_cm-1": "97 109 152 196 207 211 236 246 311 324 336 377 437 503 551 614 749 889 1010 1015 1073 1103 1144 1208 1381 1408 1420 1428 1440 1446 1452 1609 2104 2922 2927 2989 2993 3026 3035", "structure_Å": "C1 0.00 0.00 3.27; H2 -0.19 -0.96 2.78; H3 0.35 -0.18 4.30; H4 -0.94 0.58 3.29; N5 1.03 0.76 2.52; C6 1.32 2.02 3.22; H7 0.42 2.64 3.25; H8 1.65 1.81 4.25; H9 2.11 2.58 2.70; Si10 2.46 -0.30 1.92; H11 3.08 -0.87 3.15; H12 1.35 -2.66 1.08; H13 3.56 1.03 1.74; Si(s) 0.58 0.91 0.56; Ru(s) 3.44 0.89 0.02; Ru(s) 1.58 -1.33 0.01"}}, "doubts": ["Some of these results are doubtful; see the notes after them."], "notes_on_the_results": {"doubts": ["On a rigid slab the saddle has no imaginary mode, so its lowest one is left out of the rates.", "On PET-MAD the molecule broke as it landed in 52 of 112 tries, so it probably also has a faster way to split than this one."]}, "run_times": ["a search for a fragment's poses with the learned potential PET-MAD (77 atoms): 728 s on 16 vCPUs (AMD EPYC).", "a search for a step's saddles with the learned potential PET-MAD (77 atoms): 771 s on 16 vCPUs (AMD EPYC).", "rev-vdW-DF2 search for a saddle and its ends in our DFT code, with the learned potential PET-MAD choosing the steps (77 atoms): 398 s on 16 vCPUs (AMD EPYC).", "rev-vdW-DF2 relaxation of a slab in our DFT code (64 atoms): 22 s on 16 vCPUs (AMD EPYC).", "rev-vdW-DF2 single point on a slab in our DFT code, with a search for lower electronic states, 3 runs (64 to 77 atoms): 13 to 388 s each on 16 vCPUs (AMD EPYC).", "r²SCAN+rVV10 single point on a slab in our DFT code, with a search for lower electronic states, 2 runs (64 to 77 atoms): 57 to 159 s each on 16 vCPUs (AMD EPYC).", "optB88-vdW single point on a slab in our DFT code, with a search for lower electronic states, 2 runs (64 to 77 atoms): 25 to 46 s each on 16 vCPUs (AMD EPYC, Intel Xeon).", "RPBE single point on a slab in our DFT code, with a search for lower electronic states, 2 runs (64 to 77 atoms): 15 to 71 s each on 16 vCPUs (AMD EPYC, Intel Xeon).", "searches for saddles and their ends with a learned potential, and not DFT (77 atoms): 6 s on one shared H100.", "rev-vdW-DF2 force constants of an adsorbate by finite differences in our DFT code, 3 runs (77 atoms): 346 to 910 s each on 16 vCPUs (AMD EPYC, Intel Xeon)."]}